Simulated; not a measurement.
{"material": "amorphous SiO₂/largely crystalline HfO₂ with an oxide layer of 75% Zr and 25% Al", "family": "dipole layers between amorphous silica and largely crystalline hafnia", "design": {"dopant": "Zr", "codopant": "Al", "share": 25}, "added_cations_1e14_per_cm2": {"Al": 1.81, "Zr": 5.44}, "method": "Learned potentials made this structure. NEP89 quenched the two films, and PET-MAD relaxed them, and then, with every mass set to 25 u, melted the middle of the stack at 5000 K, held it at 3200 K for 4.5 ps, cooled it to 1400 K in 9 ps and then to 100 K, and relaxed it. r²SCAN at 500 eV (PAW, Γ point, dipole correction) then relaxed it for up to 12 steps, towards 0.12 eV/Å. Atoms tagged 0 stayed where the potentials put them, and those tagged 2 moved as one body. The undoped stacks' and crystalline oxides' values were calculated beforehand in the DFT code, with the same PAW files. A threshold shift is the vacuum step of a blank, which is the same stack with a layer of HfO₂, less this stack's.", "check_against_measurements": "This method missed its check: for six elements, differences between mean shifts were 0.32 V off, where 0.25 was allowed and predicting no change gives 0.44. That supports a large change's direction, and not its size. The other quantities are unchecked. Measured with Al alone, in other stacks: +40 mV for each 10¹⁴/cm² (Suarez-Segovia et al., IEEE Electron Device Letters), and +0.12 V for 0.56 nm of its oxide (Zheng et al., IEEE Transactions on Electron Devices, 2022). No measured shift was compared for Zr.", "limits": "There is no silicon channel, gate metal or fixed charge, and the layer was put at the interface by hand. The potentials have no explicit long-range electrostatics. PET-MAD's energies favour large dipoles more than r²SCAN's do, so it probably exaggerates differences between layers. The slab's free faces can set its gap. The melt's height is fixed by an assumed volume for each oxide, which the added thickness mostly repeats.", "note": "This is one small glass. Its step scatters from glass to glass by 0.6 to 1.2 V, depending on the layer, so only the mean of many is a prediction. A state's shares are as the DFT code divides it among the atoms, and another division would give other shares.", "zero_of_the_shifts": "The blank only adds HfO₂ to HfO₂, which should shift nothing, yet its vacuum step lies 0.26 ± 0.05 V from that of the stack with no layer, for an unknown cause. So the zero of these shifts is unsure by about that much, and those from the blank were mostly more negative than the measured ones. This layer's mean shift is negative from the blank and positive from the stack with no layer, so the calculation doesn't show which way it moves a threshold.", "threshold_shift_of_all_cells_V": {"mean": -0.049, "standard_error": 0.066, "cells": 128, "mean_from_the_stack_with_no_layer": 0.216}, "r2SCAN": {"vacuum_step_hafnia_less_silica_eV": -0.837, "slab_gap_eV": 4.124, "highest_filled_state_shares": {"O": 0.95, "Si": 0.0, "Hf": 0.05, "Zr": 0.0, "Al": 0.0}, "lowest_empty_state_shares": {"O": 0.38, "Si": 0.03, "Hf": 0.03, "Zr": 0.56, "Al": 0.0}, "threshold_shift_V": -0.748, "largest_force_left_eV_per_angstrom": 0.084, "dopants": {"Al": {"effective_coordination_number": 4.17, "oxygen_bond_angstrom": 1.785, "share_of_its_oxygens_on_Si": 0.78, "share_of_its_oxygens_on_Hf": 0.11}, "Zr": {"effective_coordination_number": 4.84, "oxygen_bond_angstrom": 2.051, "share_of_its_oxygens_on_Si": 0.56, "share_of_its_oxygens_on_Hf": 0.4}}, "Si_O_Si_bridges": 38, "oxygens_on_one_Si": 20, "O_O_bonds": 0}, "structure_from_the_learned_potentials": {"cell_angstrom": [10.5, 10.5, 29.0], "elements": "O O Si O O O O Si O O O Si O O O Si O Si Si O O O O O O O Si O Si Si O O O Si O O Si O Si O Si O O O O Si O O Si O Si O O O O Si O O Si O O Si Si O O Si Si O Si Si O O O Hf O Hf O Hf Hf Hf Hf Hf O O O O O Hf O O O O O O O Hf O Hf O Hf O Hf O O Hf O Hf O Hf O O O Hf O O O O Hf O O O O O Hf O Hf Hf O O O Hf O Hf O O O O Hf O Hf O O O O Zr O O O Zr Al O O O O O O O Zr O Al Zr O Zr O O Zr O", "tags": "01110110011110011111010011011001010100000110011000001100011110110000110111122212122222121112121122212221112212111122212212121121121111112222212111111111111111111111111", "positions_angstrom": [[8.967, 6.445, 8.296], [9.078, 4.422, 17.655], [2.296, 9.712, 11.449], [4.921, 6.682, 9.945], [9.405, 0.626, 8.182], [8.113, 5.976, 12.489], [9.194, 4.89, 10.394], [9.169, 3.607, 6.427], [5.308, 5.463, 5.468], [2.513, 1.689, 14.468], [5.669, 7.332, 12.174], [7.387, 7.276, 11.952], [1.772, 7.112, 14.02], [7.286, 8.563, 8.059], [1.901, 3.538, 7.709], [7.029, 2.894, 14.607], [5.532, 9.964, 18.082], [2.042, 4.278, 9.17], [8.797, 0.075, 9.522], [9.36, 0.744, 10.869], [4.008, 9.13, 7.548], [3.648, 4.673, 9.221], [6.119, 5.39, 7.901], [0.86, 5.498, 8.969], [5.859, 2.359, 10.677], [0.857, 9.118, 11.923], [3.455, 10.267, 8.544], [4.611, 6.542, 14.686], [1.732, 6.009, 12.847], [6.698, 5.622, 6.349], [3.082, 10.198, 5.386], [5.822, 9.772, 13.904], [2.336, 0.606, 7.72], [9.24, 5.655, 16.495], [7.866, 4.524, 6.002], [6.833, 2.996, 12.999], [9.377, 0.523, 6.555], [7.292, 7.122, 5.993], [1.704, 3.716, 6.106], [3.676, 7.601, 5.253], [1.979, 0.696, 6.125], [7.241, 0.478, 9.39], [7.707, 9.384, 15.771], [3.804, 6.419, 7.433], [4.608, 0.813, 9.067], [5.542, 3.129, 12.053], [5.674, 10.213, 11.216], [8.884, 2.026, 6.102], [8.414, 7.812, 8.97], [9.402, 3.874, 8.012], [4.685, 5.792, 8.624], [0.396, 0.261, 5.977], [1.86, 3.473, 10.58], [3.433, 9.179, 12.528], [2.661, 4.949, 5.543], [9.754, 5.168, 8.917], [0.123, 4.007, 5.744], [9.604, 3.908, 12.83], [7.449, 9.54, 14.172], [4.287, 2.387, 12.828], [7.641, 7.437, 10.388], [7.172, 8.71, 6.426], [9.475, 5.196, 11.962], [5.199, 4.706, 11.786], [8.358, 9.813, 6.056], [4.127, 9.036, 5.932], [3.829, 6.07, 5.85], [2.122, 2.226, 5.549], [4.602, 6.16, 11.451], [5.849, 0.837, 10.101], [5.762, 9.239, 5.76], [9.346, 9.016, 9.492], [10.254, 6.791, 17.028], [7.76, 3.044, 18.72], [3.902, 1.78, 19.747], [3.889, 9.473, 22.212], [0.387, 5.592, 23.692], [2.136, 1.636, 23.316], [1.894, 1.005, 16.343], [7.384, 4.229, 22.222], [5.657, 5.768, 19.632], [2.137, 6.888, 23.32], [9.127, 5.639, 21.741], [7.389, 8.037, 23.747], [9.125, 0.388, 21.729], [0.387, 8.034, 23.743], [3.838, 9.715, 20.045], [0.386, 4.226, 22.218], [7.308, 9.687, 19.915], [2.52, 7.724, 16.832], [7.469, 1.677, 20.147], [5.64, 8.358, 21.932], [5.182, 4.917, 17.774], [2.136, 5.638, 21.737], [0.641, 4.469, 19.969], [0.564, 8.419, 17.707], [7.384, 2.784, 23.745], [7.386, 9.475, 22.213], [9.133, 3.112, 21.929], [7.158, 8.714, 17.854], [9.136, 8.358, 21.928], [0.386, 9.474, 22.214], [7.381, 0.342, 23.687], [9.739, 2.263, 19.15], [3.903, 8.595, 18.186], [1.31, 7.493, 19.251], [9.132, 1.638, 23.315], [5.635, 3.112, 21.931], [2.262, 0.521, 19.686], [5.638, 5.641, 21.739], [3.916, 4.463, 20.061], [0.324, 6.126, 12.046], [0.443, 3.54, 18.187], [6.458, 4.211, 15.288], [3.888, 0.339, 23.686], [2.138, 3.109, 21.926], [0.387, 2.782, 23.738], [9.033, 0.324, 19.571], [5.634, 0.389, 21.727], [3.887, 8.033, 23.743], [7.173, 4.42, 20.013], [2.137, 8.359, 21.928], [3.982, 7.004, 19.396], [5.638, 6.888, 23.325], [5.317, 7.826, 16.894], [3.93, 3.183, 18.242], [5.635, 1.635, 23.316], [6.86, 7.142, 18.953], [2.275, 4.556, 17.942], [0.379, 0.341, 23.685], [5.71, 0.758, 19.644], [8.18, 1.042, 17.643], [2.212, 5.779, 19.625], [0.326, 1.937, 13.442], [3.07, 6.338, 11.882], [0.418, 10.133, 20.011], [7.384, 5.592, 23.703], [9.136, 6.889, 23.324], [3.884, 2.781, 23.745], [3.887, 4.225, 22.219], [2.134, 0.386, 21.733], [3.404, 9.96, 15.448], [3.887, 5.591, 23.694], [9.191, 9.178, 18.167], [5.85, 5.918, 16.121], [0.344, 10.108, 16.134], [9.962, 4.894, 15.294], [8.566, 2.55, 15.011], [9.118, 0.702, 15.972], [5.155, 9.131, 12.381], [1.911, 4.481, 13.372], [7.806, 6.433, 16.306], [1.838, 1.994, 18.273], [3.813, 1.939, 16.583], [6.285, 1.583, 15.17], [1.902, 0.789, 11.7], [5.874, 2.427, 18.332], [3.247, 7.92, 15.011], [0.256, 2.287, 16.201], [10.068, 3.359, 14.43], [10.321, 0.272, 12.459], [2.815, 9.561, 9.905], [2.141, 2.676, 12.534], [8.694, 0.09, 13.867], [2.276, 9.97, 17.94], [4.415, 1.056, 14.756], [7.775, 8.473, 12.965]]}, "structure_after_r2SCAN": {"cell_angstrom": [10.5, 10.5, 29.0], "elements": "O O Si O O O O Si O O O Si O O O Si O Si Si O O O O O O O Si O Si Si O O O Si O O Si O Si O Si O O O O Si O O Si O Si O O O O Si O O Si O O Si Si O O Si Si O Si Si O O O Hf O Hf O Hf Hf Hf Hf Hf O O O O O Hf O O O O O O O Hf O Hf O Hf O Hf O O Hf O Hf O Hf O O O Hf O O O O Hf O O O O O Hf O Hf Hf O O O Hf O Hf O O O O Hf O Hf O O O O Zr O O O Zr Al O O O O O O O Zr O Al Zr O Zr O O Zr O", "tags": "01110110011110011111010011011001010100000110011000001100011110110000110111122212122222121112121122212221112212111122212212121121121111112222212111111111111111111111111", "positions_angstrom": [[8.967, 6.445, 8.296], [9.246, 4.735, 17.478], [2.373, 9.733, 11.447], [4.919, 6.742, 9.902], [9.405, 0.626, 8.182], [8.218, 6.072, 12.51], [9.198, 4.926, 10.397], [9.169, 3.607, 6.427], [5.308, 5.463, 5.468], [2.672, 1.875, 14.363], [5.742, 7.414, 12.129], [7.454, 7.337, 11.948], [1.82, 7.192, 13.969], [7.286, 8.563, 8.059], [1.901, 3.538, 7.709], [7.177, 3.088, 14.457], [5.693, 10.267, 17.881], [2.046, 4.295, 9.155], [8.817, 0.07, 9.525], [9.426, 0.784, 10.825], [4.008, 9.13, 7.548], [3.654, 4.681, 9.219], [6.119, 5.39, 7.901], [0.86, 5.498, 8.969], [5.938, 2.449, 10.549], [0.914, 9.188, 11.905], [3.455, 10.267, 8.544], [4.705, 6.79, 14.54], [1.79, 6.067, 12.821], [6.698, 5.622, 6.349], [3.082, 10.198, 5.386], [5.915, 9.874, 13.872], [2.336, 0.606, 7.72], [9.432, 5.929, 16.288], [7.866, 4.524, 6.002], [7.006, 3.116, 12.84], [9.377, 0.523, 6.555], [7.292, 7.122, 5.993], [1.704, 3.716, 6.106], [3.676, 7.601, 5.253], [1.979, 0.696, 6.125], [7.25, 0.426, 9.414], [7.876, 9.574, 15.671], [3.804, 6.419, 7.433], [4.608, 0.813, 9.067], [5.681, 3.224, 11.938], [5.637, 10.367, 11.267], [8.884, 2.026, 6.102], [8.414, 7.812, 8.97], [9.402, 3.874, 8.012], [4.685, 5.792, 8.624], [0.396, 0.261, 5.977], [1.869, 3.487, 10.55], [3.495, 9.153, 12.531], [2.661, 4.949, 5.543], [9.754, 5.168, 8.917], [0.123, 4.007, 5.744], [9.718, 3.997, 12.802], [7.544, 9.688, 14.088], [4.44, 2.503, 12.74], [7.649, 7.445, 10.376], [7.172, 8.71, 6.426], [9.556, 5.274, 11.939], [5.328, 4.801, 11.696], [8.358, 9.813, 6.056], [4.127, 9.036, 5.932], [3.829, 6.07, 5.85], [2.122, 2.226, 5.549], [4.671, 6.237, 11.423], [5.865, 0.892, 10.075], [5.762, 9.239, 5.76], [9.358, 9.01, 9.492], [10.365, 7.123, 16.838], [7.935, 3.351, 18.529], [4.091, 2.085, 19.548], [4.085, 9.79, 22.006], [0.584, 5.908, 23.486], [2.332, 1.953, 23.11], [2.035, 1.251, 16.202], [7.581, 4.546, 22.016], [5.847, 6.074, 19.435], [2.334, 7.205, 23.114], [9.324, 5.956, 21.534], [7.586, 8.353, 23.541], [9.321, 0.705, 21.523], [0.583, 8.351, 23.537], [4.03, 10.017, 19.837], [0.583, 4.542, 22.012], [7.478, 10.004, 19.723], [2.656, 7.978, 16.693], [7.658, 1.991, 19.956], [5.836, 8.675, 21.725], [5.387, 5.195, 17.588], [2.332, 5.955, 21.531], [0.836, 4.75, 19.763], [0.715, 8.701, 17.589], [7.581, 3.1, 23.539], [7.583, 9.792, 22.006], [9.33, 3.429, 21.722], [7.332, 9.03, 17.736], [9.332, 8.675, 21.722], [0.582, 9.79, 22.008], [7.578, 0.658, 23.48], [9.915, 2.55, 18.906], [4.088, 8.884, 17.973], [1.432, 7.752, 19.117], [9.329, 1.955, 23.108], [5.832, 3.429, 21.725], [2.459, 0.821, 19.493], [5.835, 5.957, 21.533], [4.111, 4.76, 19.856], [0.409, 6.2, 11.969], [0.625, 3.849, 17.975], [6.5, 4.384, 15.087], [4.085, 0.656, 23.479], [2.335, 3.426, 21.72], [0.584, 3.099, 23.532], [9.23, 0.641, 19.389], [5.83, 0.706, 21.521], [4.084, 8.35, 23.537], [7.352, 4.721, 19.814], [2.334, 8.676, 21.722], [4.16, 7.301, 19.188], [5.835, 7.204, 23.119], [5.52, 8.069, 16.742], [4.122, 3.478, 18.05], [5.831, 1.951, 23.109], [7.096, 7.404, 18.757], [2.465, 4.847, 17.735], [0.575, 0.658, 23.479], [5.898, 1.07, 19.444], [8.311, 1.283, 17.477], [2.406, 6.068, 19.426], [0.451, 2.024, 13.364], [3.142, 6.364, 11.866], [0.614, 10.433, 19.807], [7.58, 5.909, 23.496], [9.332, 7.206, 23.118], [4.08, 3.098, 23.539], [4.083, 4.542, 22.013], [2.33, 0.703, 21.526], [3.535, 10.166, 15.333], [4.083, 5.908, 23.488], [9.364, 9.483, 18.023], [6.018, 6.169, 15.918], [0.47, 10.39, 15.971], [10.246, 5.129, 15.172], [8.713, 2.811, 14.927], [9.217, 0.941, 15.807], [5.226, 9.197, 12.381], [1.955, 4.536, 13.35], [7.981, 6.599, 15.965], [2.002, 2.288, 18.094], [3.995, 2.162, 16.439], [6.5, 1.725, 15.01], [2.062, 0.819, 11.69], [6.062, 2.72, 18.126], [3.3, 8.123, 14.842], [0.433, 2.577, 16.009], [10.295, 3.541, 14.393], [10.415, 0.364, 12.414], [2.852, 9.539, 9.9], [2.256, 2.741, 12.473], [8.74, 0.267, 13.73], [2.435, 10.246, 17.765], [4.588, 1.25, 14.677], [7.847, 8.584, 12.904]]}, "run_times": ["melt and quench of 2 cells with the learned potential PET-MAD, 64 runs (167 atoms): 2,811 to 7,148 s each on 4 vCPUs (AMD EPYC, Intel Xeon).", "r²SCAN relaxation, 128 runs (167 atoms): 130 to 963 s each on 16 vCPUs (AMD EPYC, Intel Xeon).", "HSE06 single point, 4 runs (167 atoms): 444 to 1,041 s each on 16 vCPUs (AMD EPYC, Intel Xeon)."]}